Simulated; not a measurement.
{"formula": "TaN", "space_group": "P-6m2", "property": "dilute substitutional solute", "of": {"solute": "Mg", "on_the_site_of": "Ta"}, "method": {"name": "r²SCAN supercell, relaxed in a fixed cell and corrected for its strain", "program": "dft", "known_error": "In pure non-magnetic metals, plain r²SCAN missed 22 measured heats of solution by 0.13 eV on average and up to 0.5, 32 changes of volume by 0.6 Å³ and up to 3.8, with transition metals' the worst, and 18 bindings with a vacancy by 0.07 eV and up to 0.2, and all three heats at saturation were 0.3 to 0.7 eV too high; no compound was checked."}, "notes": ["One atom of Mg took the place of one of Ta in a supercell of 64 atoms that repeats every 9.7 Å, and the atoms were relaxed in the fixed cell.", "No site between the atoms was calculated. Each relaxation kept its starting symmetry, so a lower form with less would have been missed. Zero-point motion and the entropy of vibrations are left out.", "The values leave out spin–orbit coupling.", "The remaining notes are on the crystal's structure and ground state.", "A real form can lie above another if it is made at high pressure or temperature. DFT can also misrank two forms, as r²SCAN puts rutile above anatase, and hcp Co above bcc."], "values": {"replaces": "Ta", "heat_of_solution_from_its_element_eV": 0.93, "chemical_potential_of_the_replaced_atom_for_that_heat_from_its_element_eV": -1.59, "heat_of_solution_at_saturation_eV": 2.93, "change_of_volume_Å3_per_solute_atom": -0.6, "strongest_binding_with_a_neighbouring_vacancy_that_is_not_rare_at_that_chemical_potential_eV": 0.85, "that_vacancy_is_of": "Ta"}, "structure": {"cell": {"a": 2.936, "c": 2.885}, "sites": [["Ta", "1a", 0, 0, 0], ["N", "1d", "1/3", "2/3", 0.5]], "relaxed_in": "r²SCAN", "starting_structure": "a measured one from the Crystallography Open Database"}, "ground_state": {"method": "r²SCAN", "program": "dft", "energy_above_hull_meV_per_atom": 22, "magnetic_order": "none"}, "notes_on_the_results": {"notes": ["Its heat of solution on Ta is 0.93 eV, counted from hcp Mg (space group P6_3/mmc). That is for the growth of the host that favours the solute most, with a chemical potential, counted from the element at 0 K, of −1.59 eV for Ta, in equilibrium with solid Ta₃N₅ from the Materials Project. At saturation the heat on Ta is 2.93 eV, with chemical potentials, counted from the elements at 0 K, of −0.84 eV for Mg and −0.43 eV for Ta, in equilibrium with solid MgTa₂N₃ from the Materials Project. The higher that is, the less dissolves there. The other elements' sites weren't calculated, and may be cheaper.", "Relaxing moves the nearest atoms: 6 N by 0.04 Å outwards on average. By the cell's stress and the host's bulk modulus, each atom of Mg would shrink the crystal by 0.6 Å³, or 5% of a mean atom's volume. The Mg itself has next to no moment. The cell has a net moment of 2.33 μB. The host's largest moments, up to 0.11 μB, are on 6 Ta at 2.9 Å from the solute's site. The heat is that of this magnetic state, though a real metal may screen such moments, and the functional may overstate them.", "Its binding energy with a vacancy of Ta at 2.94 Å is 0.85 eV, so they attract. There the Mg, which is on Ta, moves 0.06 Å towards the empty site. With other neighbours it is 1.16 eV for N at 2.23 Å and 0.09 eV for Ta at 2.88 Å. Each is counted from the solute and the vacancy in cells of their own, with every cell corrected for its strain. A lone vacancy takes 2.11 eV on Ta and 4.17 eV on N, in the growth for which the heat of solution is given. A kind that takes over 0.3 eV more than the cheapest is rare, and its binding doesn't count.", "The remaining notes are on the crystal's structure and ground state.", "The crystal lies 22 meV per atom above another structure of this formula, a measured one (COD 2106407) in space group P-62m."]}, "run_times": {"this_property": ["Choice of a supercell: 3 s on 16 vCPUs (Intel Xeon).", "r²SCAN single point, 4 runs: from 11 s (2 atoms, 6,912 k-points) to 4.6 min (64 atoms, 3×3×3 k-mesh, spin-polarised) on 4 vCPUs (Intel Xeon), summing to 5.2 min.", "r²SCAN single point (64 atoms, 6×6×6 k-mesh, spin-polarised): 9 s on one H100 GPU.", "r²SCAN single point, 10 runs (63 atoms): from 62 s (3×3×3 k-mesh, spin-polarised) to 8.7 min (6×6×6 k-mesh, spin-polarised) on 16 vCPUs (AMD EPYC), summing to 38 min.", "r²SCAN relaxation in a fixed cell, 17 runs (3×3×3 k-mesh): from 36 s (64 atoms, 4 steps) to 2.5 min (63 atoms, spin-polarised, 5 steps) on 16 vCPUs, summing to 22 min.", "Together these used 17 vCPU-hours and 9 s of an H100.", "Its runs, timed or not, include those on the perfect crystal, but not any shared ones behind its elements' energies and its competing phases."]}}